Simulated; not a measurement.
{"formula": "Pd21Ge8", "space_group": "I4_1/a", "property": "surface energy and work function", "of": {"face": "(1 1 0)", "terminations": ["Pd3Ge, with Pd at 0.25 Å beneath it as cut", "Pd, with Ge at 0.29 Å beneath it as cut"]}, "method": {"name": "r²SCAN on a slab", "program": "dft", "known_error": "In our r²SCAN tests, work functions were 0.2 eV too low on average and up to 0.7 (37 faces of 16 crystals), and five elements' mean surface energies within 21% of measurement; compounds' are untested."}, "notes": ["The surface stress is rough: in our test on one face of a metal, it went from 0.8 to 1.9 N/m with the mesh and the thickness.", "The cut breaks 32.1 Pd–Pd (2.71 to 3.20 Å) and 22.4 Pd–Ge (2.51 to 2.95 Å) bonds per nm², for the two new faces together.", "The slab's two sides differ, so its energy and stress are their means, and any pair of numbers is in the order of the terminations.", "The slab is bare and stoichiometric. A learned potential (PET-OMat) chose its cut and starting positions, from which r²SCAN relaxed it, with its middle held. A reconstruction may have been missed, and no other thickness was tried."], "values": {"mean_surface_energy_J_per_m2": 1.45, "work_function_eV": [4.65, 4.53], "mean_tensile_surface_stress_averaged_over_directions_N_per_m": 1.8, "outer_atoms_move_out_from_slab_middle_A": [{"Pd": {"least": -0.35, "greatest": 0.0}, "Ge": -0.16}, {"Pd": -0.14}]}, "structure": {"origin_choice": 2, "cell": {"a": 13.143, "c": 10.067}, "sites": [["Pd", "4a", 0, 0.25, 0.125], ["Pd", "16f", 0.0143, 0.03, 0.1359], ["Pd", "16f", 0.0533, 0.3394, 0.7281], ["Pd", "16f", 0.0821, 0.3575, 0.3462], ["Pd", "16f", 0.0911, 0.0032, 0.4274], ["Pd", "16f", 0.2023, 0.4724, 0.1384], ["Ge", "16f", 0.0958, 0.3737, 0.9713], ["Ge", "16f", 0.0968, 0.0468, 0.677]], "relaxed_in": "r²SCAN", "starting_structure": "a calculated one from the Materials Project", "slab": {"atoms": 116, "thickness_A": 18.6, "surface_cell": {"a": 10.07, "b": 10.57, "gamma": 61.6}}}, "ground_state": {"method": "r²SCAN", "program": "dft", "energy_above_hull_meV_per_atom": 0, "magnetic_order": "none"}, "notes_on_the_results": {"notes": ["Another cut of this face gives 1.48 J/m², as the mean of its two sides.", "Another cut of this face gives 1.53 J/m²."]}, "run_times": {"this_property": ["The learned potential PET-OMat, first guess at the structure, which DFT may not use (58 atoms): 12 s on 4 vCPUs (AMD EPYC).", "The learned potential PET-OMat, screening and relaxations of candidate slabs, 6 runs: from 10 s (at most 112 atoms) to 6.3 min (at most 118 atoms, 1 face) on 16 vCPUs, summing to 12 min.", "r²SCAN relaxation in a fixed cell, 2 runs (116 atoms, 16 k-points, cell with vacuum, 5 steps): 12 to 13 s each on one H100 GPU.", "r²SCAN relaxation in a fixed cell, 6 runs (116 atoms, cell with vacuum): from 4.8 min (12 k-points, 5 steps) to 12 min (16 k-points, 6 steps) on 16 vCPUs, summing to 45 min.", "r²SCAN single point, 2 runs: 11 s (58 atoms, 300 k-points) and 11 s (116 atoms, 36 k-points, cell with vacuum) on one H100 GPU.", "r²SCAN single point, 9 runs: from 4.4 min (116 atoms, 30 k-points, cell with vacuum) to 26 min (116 atoms, 36 k-points, cell with vacuum) on 16 vCPUs, summing to 98 min.", "Together these used 41 vCPU-hours and 47 s of an H100.", "These runs were for 8 cuts of its faces together."]}}